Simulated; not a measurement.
{"formula": "Ca3YV4O12", "space_group": "Pm", "property": "surface energy and work function", "of": {"face": "(1 0 0)", "terminations": ["2 O, with O at 0.66 Å, CaYV2 at 1.07 Å, O at 1.47 Å, 2 O at 2.11 Å, 2 O at 2.61 Å and O at 3.32 Å beneath it as cut", "2 O, with O at 0.59 Å beneath it as cut"]}, "method": {"name": "r²SCAN on a slab", "program": "dft", "known_error": "In our r²SCAN tests on four faces of Fe and Ni, work functions were 0.25 to 1.0 eV too low, and Fe's mean surface energy matched measurement; other magnets' are untested."}, "notes": ["The slab was started in the crystal's magnetic order, and no other was tried at the face.", "The surface stress is rough: in our test on one face of a metal, it went from 0.8 to 1.9 N/m with the mesh and the thickness.", "The moments are sizes, for each element's outermost atoms, however deep those lie. Each is within a sphere whose radius is about 0.4 of its atom's shortest bond, so a change in that bond at the face changes the value by that alone.", "The cut breaks 12.2 Ca–O (2.32 to 2.60 Å), 9.8 V–O (1.96 Å) and 2.4 Y–O (2.26 Å) bonds per nm², besides 4.9 Ca–O (3.01 to 3.02 Å) contacts, for the two new faces together.", "The slab's two sides differ, so its energy and stress are their means, and any pair of numbers is in the order of the terminations.", "The slab's atoms weren't shaken in DFT, so any distortion that orders the orbitals at the face may have been missed. In our tests with a U on six faces whose ions have a choice of orbitals, shaking lowered two surface energies, by 12 and 23%.", "The slab is bare and stoichiometric. A learned potential (PET-OMat) chose its cut and starting positions, from which r²SCAN relaxed it, with its middle held. A reconstruction may have been missed, and no other thickness was tried.", "The remaining notes are on the crystal's structure and ground state.", "Without a U, r²SCAN can turn an insulating oxide or halide with moments into a metal.", "r²SCAN can give a metal moments that are too large, or that the real one lacks, and can choose the wrong order."], "caution": "Some of these results are doubtful; see the notes after them.", "values": {"mean_surface_energy_J_per_m2": 1.35, "work_function_eV": [3.68, 3.64], "mean_tensile_surface_stress_averaged_over_directions_N_per_m": 0.1, "outer_atoms_move_out_from_slab_middle_A": [{"O": -0.07}, {"O": -0.12}], "moment_within_spheres_of_topmost_atoms_μB": [{"V": 0.69}, {"V": 0.64}], "their_moment_within_spheres_in_the_crystal_μB": [{"V": 0.93}, {"V": 0.89}]}, "structure": {"cell": {"a": 5.279, "b": 7.624, "c": 5.362, "beta": 90.19}, "sites": [["Ca", "1a", 0, 0, 0], ["Ca", "1a", 0.4866, 0, 0.4969], ["Ca", "1b", 0.504, 0.5, 0.5832], ["Y", "1b", 0.9832, 0.5, 0.0926], ["V", "2c", 0.4911, 0.2474, 0.0375], ["V", "2c", 0.9969, 0.2475, 0.5406], ["O", "1a", 0.568, 0, 0.0605], ["O", "1a", 0.9189, 0, 0.5615], ["O", "1b", 0.0705, 0.5, 0.5138], ["O", "1b", 0.4044, 0.5, 0.0211], ["O", "2c", 0.1965, 0.2155, 0.2538], ["O", "2c", 0.2934, 0.2124, 0.7549], ["O", "2c", 0.7025, 0.2931, 0.3195], ["O", "2c", 0.797, 0.2944, 0.8298]], "relaxed_in": "r²SCAN", "starting_structure": "a guess, made by putting other elements into another crystal's structure, and relaxing or resizing it with learned potentials", "slab": {"atoms": 40, "thickness_A": 10.6, "surface_cell": {"a": 5.36, "b": 7.62, "gamma": 90.0}}}, "ground_state": {"method": "r²SCAN", "program": "dft", "energy_above_hull_meV_per_atom": 0, "magnetic_order": "antiferromagnetic"}, "notes_on_the_results": {"notes": ["The slab has a gap of 0.12 eV, at whose middle the Fermi level is taken.", "In r²SCAN+U (U = 1 eV on V) the crystal is a metal. Here it's relaxed and cut without the U, which our slabs keep only for closed shells, or for magnets with a clear gap. The slab's d or f electrons may still have settled in other orbitals than the crystal's, which isn't checked directly.", "Another cut of this face gives 1.31 J/m², as the mean of its two sides.", "The remaining notes are on the crystal's structure and ground state.", "Against the structure on which the magnetic orders were first compared, the lowest one's relaxation strains the crystal by up to 1.3% and shifts atoms by up to 0.05 Å."]}, "run_times": {"this_property": ["The learned potential PET-OMat, first guess at the structure, which DFT may not use (20 atoms): 11 s on 4 vCPUs (Intel Xeon).", "The learned potential PET-OMat, screening and relaxations of candidate slabs, 4 runs (at most 96 atoms): from 87 s (1 face) to 5.7 min (13 faces) on 16 vCPUs (AMD EPYC), summing to 14 min.", "r²SCAN relaxation in a fixed cell, 5 runs (40 atoms, spin-polarised, cell with vacuum): from 3.8 min (35 k-points, 7 steps) to 7.0 min (49 k-points, 11 steps) on 16 vCPUs (AMD EPYC), summing to 24 min.", "r²SCAN single point, 8 runs (spin-polarised): from 3.5 min (20 atoms, 1,144 k-points) to 7.4 min (40 atoms, 121 k-points, cell with vacuum) on 16 vCPUs (AMD EPYC), summing to 40 min.", "r²SCAN single point with band energies, 3 runs (40 atoms, 88 k-points, bands at 29 k-points, spin-polarised, cell with vacuum): 5.9 to 11 min each on 16 vCPUs, summing to 23 min.", "Together these used 27 vCPU-hours.", "These runs were for 5 cuts of its faces together."]}}